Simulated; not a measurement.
{"formula": "HfV4Mo5", "space_group": "P4/mmm", "property": "Bader charges", "method": {"name": "r²SCAN, with Bader's analysis of the density", "program": "our DFT code", "known_error": "In our tests on over 100 crystals, our DFT code's and VASP's mean charges of an element differed by 0.01 e in the median, and by about 0.3 e at most, in perchlorates, where our DFT code's match a calculation with all the electrons."}, "notes": ["Sites are numbered by element in the order of the structure's list, and are given only where an element's atoms differ by 0.05 e or more.", "A Bader charge is not an oxidation state: in a salt it's usually smaller, and in an alloy it also counts how the atoms share the space.", "Our own script averages the atoms' charges, and gives any maximum of the density on a bond between two like atoms of a non-metal or metalloid to those atoms.", "Electrons between the atoms, as in an electride, count as an atom's unless the density has a maximum there.", "The values leave out spin–orbit coupling."], "structure": {"cell": {"a": 3.091, "c": 15.749}, "sites": [["Hf", "1a", 0, 0, 0], ["V", "2g", 0, 0, 0.2094], ["V", "2g", 0, 0, 0.4038], ["Mo", "1d", 0.5, 0.5, 0.5], ["Mo", "2h", 0.5, 0.5, 0.1168], ["Mo", "2h", 0.5, 0.5, 0.3076]], "relaxed_in": "r²SCAN", "starting_structure": "a calculated one from the Alexandria database"}, "values": {"mean_charges_e": {"Hf": 0.98, "V": 0.64, "Mo": -0.71}, "charges_of_unlike_sites_e": {"Mo1": -0.63, "Mo2": -0.84, "Mo3": -0.61}, "mean_basin_volumes_Å3": {"Hf": 14.5, "V": 10.9, "Mo": 18.5}}, "ground_state": {"method": "r²SCAN", "program": "our DFT code", "energy_above_hull_meV_per_atom": 75, "magnetic_order": "none"}, "run_times": {"this_property": ["Our DFT code, r²SCAN single point with Bader charges (10 atoms, 576 k-points): 32 s on 4 vCPUs (AMD EPYC)."]}}